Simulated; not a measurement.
{"formula": "YNi2Ga2", "space_group": "I4/mmm", "property": "electric field gradients and quadrupole couplings", "method": {"name": "r²SCAN", "program": "our DFT code", "known_error": "In our tests on 74 crystals, none a known magnet or with a U, 83 quadrupole couplings lay typically 10% from the measured ones, but small ones can be far off, and in four salts with nearly degenerate d orbitals Fe's Mössbauer splittings were mostly 1.6 to 3 times too large."}, "notes": ["The gradients are for atoms at rest. Vzz is the tensor's principal value of largest size. A coupling is the size of eQVzz/h, for the isotope's tabulated quadrupole moment Q (Stone, IAEA, INDC(NDS)-0833, 2021).", "The gradient at Ni is less sure than the known error says. In our repeats of gradients over 0.3 × 10²¹ V/m² that passed our other checks, our DFT code's and VASP's sizes differed by over a quarter at 17 of 48 sites of Ni and 12 of 44 of Ir, against 4% of all others.", "The gradients are those of the magnetic state, whose order, uneven filling of the orbitals or slight distortion can give a site a gradient or an asymmetry that the structure's symmetry forbids. Where it makes a site's atoms differ, the largest is given. An NQR line leaves out the hyperfine field of that order, which would split it."], "caution": "Some of these results are doubtful; see the notes after them.", "values": {"sites": {"Y": {"Vzz_1e21_V_per_m2": -1.51, "asymmetry": 0.0}, "Ni": {"Vzz_1e21_V_per_m2": -3.07, "asymmetry": 0.0, "isotope": "61Ni", "quadrupole_coupling_size_MHz": 12.0, "highest_NQR_line_MHz": 6.01}, "Ga": {"Vzz_1e21_V_per_m2": 3.2, "asymmetry": 0.0, "Vzz_axis": "along c (towards a neighbouring Ga)", "isotope": "69Ga", "quadrupole_coupling_size_MHz": 13.3, "highest_NQR_line_MHz": 6.63}}}, "structure": {"cell": {"a": 4.013, "c": 10.016}, "sites": [["Y", "2a", 0, 0, 0], ["Ni", "4d", 0, 0.5, 0.25], ["Ga", "4e", 0, 0, 0.3728]], "relaxed_in": "r²SCAN", "starting_structure": "a calculated one from the Open Quantum Materials Database"}, "ground_state": {"method": "r²SCAN", "program": "our DFT code", "energy_above_hull_meV_per_atom": 39, "magnetic_order": "antiferromagnetic", "kind_of_order_is_decided_in_this_method": false}, "notes_on_the_results": {"notes": ["By Löwdin's projections, Ga's p orbital along the axis of Vzz holds 0.83 electrons, and the two across it 0.91 each on average. These counts move charge from anions to cations, so they compare only between sites with like neighbours, and to about 0.03 electron. In our tests an imbalance of under 0.2 electron followed the gradient poorly.", "At Y and Ni, a coarser mesh of k-points may change the gradient by up to a quarter, or by 0.04 × 10²¹ V/m² where it is small.", "The remaining notes are on the crystal's structure and ground state.", "Another structure of this formula, one from OQMD in space group P4/nmm, lies 16 meV per atom below the crystal.", "The magnetic order is undecided, since the lowest states are too close to rank with confidence. DFT often gives a metal weak moments that the real one lacks, so this one's may not be real."]}, "run_times": {"this_property": ["Our DFT code, r²SCAN single point with electric field gradients, 2 runs (10 atoms, spin-polarised): 49 s (1,152 k-points) and 1.7 min (2,400 k-points) on 16 vCPUs (Intel Xeon).", "Our DFT code, r²SCAN single point (10 atoms, 576 k-points, spin-polarised): 45 s on 16 vCPUs (Intel Xeon).", "Together these used 52 vCPU-minutes."]}}